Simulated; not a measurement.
{"series": "Guests in place of Co at 0.0 and 4.0 Å in Co(0001)", "what_changes": "the guest", "about": "These values are gathered from the members' own records, and the series may have further members that aren't given here. A pair of members is compared in the methods that have both. The methods disagree on it if two put it in opposite orders, each by more than any stated margin, and it's otherwise too close to tell if one is within that margin. Signs are counted likewise. A percentage is null where the mean size is within the margin. Agreement between methods doesn't show that they're right.", "quantities": [{"quantity": "the formation energy at the inner site, in eV", "methods_and_checks": ["Plane-wave PAW DFT in VASP 6.6.1, with its usual datasets at 450 eV. rev-vdW-DF2 made the structures, from the proposals of the learned potential PET-MAD. RPBE, BEEF-vdW and r²SCAN+rVV10 are single points on those, with all lengths scaled to each one's own lattice. The face is an ideal one, in a small cell with no other defect, and energies are electronic unless they say otherwise. The outer site is that element's outermost, and the inner one the deepest that was calculated on the same sublattice, each with its depth under the face's outermost atoms. B, C, N, O, P, S, the halogens, Ga, As, In and Sb are counted from their hydrides less H2, H from H2, Mn from its free atom, and the rest from their solids. Our check against measurements, mostly quoted ones, had only lone atoms in pure metals, with no halogen and only two on a lattice site. It added the interstitials' zero-point energies. For the deepest H's energy against the enthalpy of solution in the bulk, in 14 cases (H), rev-vdW-DF2 was off by a mean 0.11 eV (24% of their mean size), and by 21% in the changes between them, which met our mark. The first figure is 42% in RPBE, 52% in BEEF-vdW and 23% in r²SCAN+rVV10. For the face's state against the deepest, beside the enthalpy of segregation, in 15 cases (C, S, Si and H), rev-vdW-DF2 was off by a mean 0.29 eV (23% of their mean size), and by 56% in the changes between them, which missed our mark. The first figure is 25% in RPBE, 25% in BEEF-vdW and 30% in r²SCAN+rVV10. Those on a lattice site were off by 0.70 eV (50%) and 0.75 eV (79%), against measurements that we had marked beforehand as weak."], "members": [{"member": "H", "note": "At 0.0 Å the guest lies 1.8 Å off the site, at the side of the vacancy, whose own cost these energies include. At 4.0 Å the guest lies 1.1 Å off the site, at the side of the vacancy, whose own cost these energies include. The state at 0.0 Å isn't the lowest that was found. A structure with the guest over 2.4 Å from the site lies 0.15 eV lower, in rev-vdW-DF2 on the structures' mesh, and such structures weren't sought for themselves.", "rev-vdW-DF2": 1.84, "RPBE": 1.85, "BEEF-vdW": 2.01, "r²SCAN+rVV10": 1.96}, {"member": "B", "BEEF-vdW": 0.2, "r²SCAN+rVV10": -0.04}, {"member": "C", "note": "At 0.0 Å the guest lies 1.3 Å off the site, beside or over the vacancy, rather than in it. At 4.0 Å the guest lies 1.5 Å off the site, beside or over the vacancy, rather than in it.", "rev-vdW-DF2": 3.47, "RPBE": 3.77, "BEEF-vdW": 3.72, "r²SCAN+rVV10": 4.07}, {"member": "N", "note": "At 0.0 Å the guest lies 1.0 Å off the site, beside or over the vacancy, rather than in it. At 4.0 Å the guest lies 1.6 Å off the site, beside or over the vacancy, rather than in it. The state at 0.0 Å isn't the lowest that was found. A structure with the guest over 2.4 Å from the site lies 0.43 eV lower, in rev-vdW-DF2 on the structures' mesh, and such structures weren't sought for themselves.", "rev-vdW-DF2": 2.69, "RPBE": 3.06, "BEEF-vdW": 3.01, "r²SCAN+rVV10": 3.12}, {"member": "O", "note": "At 0.0 Å the guest lies 1.3 Å off the site, beside or over the vacancy, rather than in it. At 4.0 Å the guest lies 0.8 Å off the site, beside or over the vacancy, rather than in it. The state at 0.0 Å isn't the lowest that was found. A structure with the guest over 2.4 Å from the site lies 0.41 eV lower, in rev-vdW-DF2 on the structures' mesh, and such structures weren't sought for themselves. The state at 1.9 Å isn't the lowest that was found. A structure with the guest over 2.4 Å from the site lies 1.59 eV lower, in rev-vdW-DF2 on the structures' mesh, and such structures weren't sought for themselves.", "rev-vdW-DF2": 3.04, "RPBE": 3.37, "BEEF-vdW": 3.15, "r²SCAN+rVV10": 2.95}, {"member": "F", "note": "At 0.0 Å the guest lies 2.1 Å off the site, beside or over the vacancy, rather than in it.", "rev-vdW-DF2": 3.24, "RPBE": 3.42, "BEEF-vdW": 3.16, "r²SCAN+rVV10": 2.92}, {"member": "Mg", "note": "At 0.0 Å the guest lies 0.8 Å off the site, beside or over the vacancy, rather than in it."}, {"member": "Si"}, {"member": "P", "r²SCAN+rVV10": -0.6}, {"member": "S", "rev-vdW-DF2": 0.5, "r²SCAN+rVV10": 0.7}, {"member": "Sc", "rev-vdW-DF2": 0.1}, {"member": "Ti"}, {"member": "Ni", "rev-vdW-DF2": -0.06, "RPBE": -0.04, "BEEF-vdW": -0.03, "r²SCAN+rVV10": -0.03}, {"member": "Cu"}, {"member": "Zn"}, {"member": "Ga", "rev-vdW-DF2": -1.85, "RPBE": -1.41, "BEEF-vdW": -1.62, "r²SCAN+rVV10": -1.8}, {"member": "Ge"}, {"member": "As"}, {"member": "Br", "note": "At 0.0 Å the guest lies 1.7 Å off the site, beside or over the vacancy, rather than in it.", "rev-vdW-DF2": 3.09, "RPBE": 3.65, "BEEF-vdW": 3.35, "r²SCAN+rVV10": 3.42}, {"member": "Zr"}, {"member": "Nb", "r²SCAN+rVV10": 0.7}, {"member": "Mo", "rev-vdW-DF2": 0.6}, {"member": "Ru", "BEEF-vdW": 0.7}, {"member": "Pd"}, {"member": "Ag", "rev-vdW-DF2": 1.58, "RPBE": 1.59, "BEEF-vdW": 1.7, "r²SCAN+rVV10": 1.73}, {"member": "In", "note": "At 0.0 Å the guest lies 0.9 Å off the site, beside or over the vacancy, rather than in it."}, {"member": "Sn"}, {"member": "Sb"}, {"member": "I", "note": "At 0.0 Å the guest lies 1.4 Å off the site, beside or over the vacancy, rather than in it.", "rev-vdW-DF2": 2.81, "RPBE": 3.38, "BEEF-vdW": 3.0, "r²SCAN+rVV10": 3.28}, {"member": "Hf", "rev-vdW-DF2": -0.03, "RPBE": 0.06, "BEEF-vdW": 0.07}, {"member": "Ta", "rev-vdW-DF2": 0.0, "RPBE": 0.09}, {"member": "Ir", "rev-vdW-DF2": 0.2, "RPBE": 0.07, "r²SCAN+rVV10": 0.02}, {"member": "Pt", "rev-vdW-DF2": -0.08, "BEEF-vdW": -0.08, "r²SCAN+rVV10": -0.2}]}, {"quantity": "the energy at the outer site over that at the inner, in eV", "methods_and_checks": ["Plane-wave PAW DFT in VASP 6.6.1, with its usual datasets at 450 eV. rev-vdW-DF2 made the structures, from the proposals of the learned potential PET-MAD. RPBE, BEEF-vdW and r²SCAN+rVV10 are single points on those, with all lengths scaled to each one's own lattice. The face is an ideal one, in a small cell with no other defect, and energies are electronic unless they say otherwise. The outer site is that element's outermost, and the inner one the deepest that was calculated on the same sublattice, each with its depth under the face's outermost atoms. B, C, N, O, P, S, the halogens, Ga, As, In and Sb are counted from their hydrides less H2, H from H2, Mn from its free atom, and the rest from their solids. Our check against measurements, mostly quoted ones, had only lone atoms in pure metals, with no halogen and only two on a lattice site. It added the interstitials' zero-point energies. For the deepest H's energy against the enthalpy of solution in the bulk, in 14 cases (H), rev-vdW-DF2 was off by a mean 0.11 eV (24% of their mean size), and by 21% in the changes between them, which met our mark. The first figure is 42% in RPBE, 52% in BEEF-vdW and 23% in r²SCAN+rVV10. For the face's state against the deepest, beside the enthalpy of segregation, in 15 cases (C, S, Si and H), rev-vdW-DF2 was off by a mean 0.29 eV (23% of their mean size), and by 56% in the changes between them, which missed our mark. The first figure is 25% in RPBE, 25% in BEEF-vdW and 30% in r²SCAN+rVV10. Those on a lattice site were off by 0.70 eV (50%) and 0.75 eV (79%), against measurements that we had marked beforehand as weak."], "members": [{"member": "H", "note": "At 0.0 Å the guest lies 1.8 Å off the site, at the side of the vacancy, whose own cost these energies include. At 4.0 Å the guest lies 1.1 Å off the site, at the side of the vacancy, whose own cost these energies include. The state at 0.0 Å isn't the lowest that was found. A structure with the guest over 2.4 Å from the site lies 0.15 eV lower, in rev-vdW-DF2 on the structures' mesh, and such structures weren't sought for themselves.", "rev-vdW-DF2": -0.92, "RPBE": -0.86, "BEEF-vdW": -0.99, "r²SCAN+rVV10": -1.03}, {"member": "B", "r²SCAN+rVV10": -0.53}, {"member": "C", "note": "At 0.0 Å the guest lies 1.3 Å off the site, beside or over the vacancy, rather than in it. At 4.0 Å the guest lies 1.5 Å off the site, beside or over the vacancy, rather than in it.", "RPBE": -0.59}, {"member": "N", "note": "At 0.0 Å the guest lies 1.0 Å off the site, beside or over the vacancy, rather than in it. At 4.0 Å the guest lies 1.6 Å off the site, beside or over the vacancy, rather than in it. The state at 0.0 Å isn't the lowest that was found. A structure with the guest over 2.4 Å from the site lies 0.43 eV lower, in rev-vdW-DF2 on the structures' mesh, and such structures weren't sought for themselves.", "rev-vdW-DF2": -0.8, "RPBE": -0.75, "r²SCAN+rVV10": -0.96}, {"member": "O", "note": "At 0.0 Å the guest lies 1.3 Å off the site, beside or over the vacancy, rather than in it. At 4.0 Å the guest lies 0.8 Å off the site, beside or over the vacancy, rather than in it. The state at 0.0 Å isn't the lowest that was found. A structure with the guest over 2.4 Å from the site lies 0.41 eV lower, in rev-vdW-DF2 on the structures' mesh, and such structures weren't sought for themselves. The state at 1.9 Å isn't the lowest that was found. A structure with the guest over 2.4 Å from the site lies 1.59 eV lower, in rev-vdW-DF2 on the structures' mesh, and such structures weren't sought for themselves.", "rev-vdW-DF2": -1.91, "RPBE": -1.93, "BEEF-vdW": -1.94, "r²SCAN+rVV10": -1.82}, {"member": "F", "note": "At 0.0 Å the guest lies 2.1 Å off the site, beside or over the vacancy, rather than in it.", "rev-vdW-DF2": -2.81, "RPBE": -2.83, "BEEF-vdW": -2.8, "r²SCAN+rVV10": -2.68}, {"member": "Mg", "note": "At 0.0 Å the guest lies 0.8 Å off the site, beside or over the vacancy, rather than in it.", "rev-vdW-DF2": -1.29, "RPBE": -1.05, "BEEF-vdW": -1.11, "r²SCAN+rVV10": -1.4}, {"member": "Si", "BEEF-vdW": -0.43, "r²SCAN+rVV10": -0.54}, {"member": "P", "rev-vdW-DF2": -1.03, "RPBE": -1.0, "r²SCAN+rVV10": -1.2}, {"member": "S", "rev-vdW-DF2": -1.74, "RPBE": -1.76, "BEEF-vdW": -1.75, "r²SCAN+rVV10": -1.97}, {"member": "Sc", "rev-vdW-DF2": -1.33, "RPBE": -1.15, "BEEF-vdW": -1.14, "r²SCAN+rVV10": -1.42}, {"member": "Ti", "rev-vdW-DF2": -0.17, "RPBE": -0.09, "BEEF-vdW": -0.1}, {"member": "Ni", "rev-vdW-DF2": -0.09, "RPBE": -0.09, "BEEF-vdW": -0.1, "r²SCAN+rVV10": -0.08}, {"member": "Cu"}, {"member": "Zn", "r²SCAN+rVV10": -0.69}, {"member": "Ga"}, {"member": "Ge", "rev-vdW-DF2": -1.08, "RPBE": -0.99, "BEEF-vdW": -1.01, "r²SCAN+rVV10": -1.1}, {"member": "As", "rev-vdW-DF2": -1.46, "RPBE": -1.39, "BEEF-vdW": -1.38, "r²SCAN+rVV10": -1.63}, {"member": "Br", "note": "At 0.0 Å the guest lies 1.7 Å off the site, beside or over the vacancy, rather than in it.", "rev-vdW-DF2": -3.8, "RPBE": -3.88, "BEEF-vdW": -3.91, "r²SCAN+rVV10": -4.22}, {"member": "Zr", "rev-vdW-DF2": -1.14, "RPBE": -0.92, "BEEF-vdW": -0.93, "r²SCAN+rVV10": -1.14}, {"member": "Nb", "rev-vdW-DF2": -0.18, "RPBE": -0.07, "BEEF-vdW": -0.08}, {"member": "Mo", "BEEF-vdW": 0.18}, {"member": "Ru", "RPBE": -0.11, "r²SCAN+rVV10": -0.06}, {"member": "Pd", "RPBE": -0.63, "BEEF-vdW": -0.68, "r²SCAN+rVV10": -0.66}, {"member": "Ag", "rev-vdW-DF2": -1.23, "BEEF-vdW": -1.29, "r²SCAN+rVV10": -1.25}, {"member": "In", "note": "At 0.0 Å the guest lies 0.9 Å off the site, beside or over the vacancy, rather than in it.", "rev-vdW-DF2": -2.05, "RPBE": -1.91, "BEEF-vdW": -1.96, "r²SCAN+rVV10": -2.11}, {"member": "Sn", "rev-vdW-DF2": -2.09, "RPBE": -1.91, "BEEF-vdW": -1.95, "r²SCAN+rVV10": -2.15}, {"member": "Sb", "rev-vdW-DF2": -2.25, "RPBE": -2.07, "BEEF-vdW": -2.07, "r²SCAN+rVV10": -2.41}, {"member": "I", "note": "At 0.0 Å the guest lies 1.4 Å off the site, beside or over the vacancy, rather than in it.", "rev-vdW-DF2": -4.11, "RPBE": -4.02, "BEEF-vdW": -4.02, "r²SCAN+rVV10": -4.63}, {"member": "Hf", "RPBE": -0.59, "BEEF-vdW": -0.58, "r²SCAN+rVV10": -0.66}, {"member": "Ta", "rev-vdW-DF2": -0.03, "RPBE": 0.08, "BEEF-vdW": 0.1, "r²SCAN+rVV10": 0.06}, {"member": "Ir", "rev-vdW-DF2": -0.22, "BEEF-vdW": -0.2}, {"member": "Pt", "rev-vdW-DF2": -0.57, "RPBE": -0.54, "BEEF-vdW": -0.58}]}]}